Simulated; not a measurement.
{"formula": "Ca5Pd2Pt", "space_group": "I4/mcm", "property": "electric field gradients and quadrupole couplings", "method": {"name": "r²SCAN", "program": "our DFT code", "known_error": "These runs use's own PAW data, which differ from the ground state's."}, "notes": ["The gradients are for atoms at rest. Vzz is the tensor's principal value of largest size. A coupling is the size of eQVzz/h, for the isotope's tabulated quadrupole moment Q (Stone, IAEA, INDC(NDS)-0833, 2021). A site's number counts its element's sites in the structure's order.", "Spin–orbit coupling is left out, which can move the gradients at and beside Pt. In our tests it moved some heavy elements' by next to nothing, and Bi's in Bi₂Se₃ by over half.", "We haven't compared a gradient at Pt with measurement, so the known error doesn't cover it."], "caution": "Some of these results are doubtful; see the notes after them.", "values": {"sites": {"Ca1": {"Vzz_1e21_V_per_m2": 2.13, "asymmetry": 0.0, "isotope": "43Ca", "quadrupole_coupling_size_MHz": 2.1, "highest_NQR_line_MHz": 0.45}, "Ca2": {"Vzz_1e21_V_per_m2": 0.66, "asymmetry": 0.26, "isotope": "43Ca", "quadrupole_coupling_size_MHz": 0.65, "highest_NQR_line_MHz": 0.138}, "Pd": {"Vzz_1e21_V_per_m2": -7.68, "asymmetry": 0.24, "isotope": "105Pd", "quadrupole_coupling_size_MHz": 123, "highest_NQR_line_MHz": 36.3}, "Pt": {"Vzz_1e21_V_per_m2": -7.53, "asymmetry": 0.0, "Vzz_axis": "along c"}}}, "structure": {"cell": {"a": 7.551, "c": 14.318}, "sites": [["Ca", "4c", 0, 0, 0], ["Ca", "16l", 0.1734, 0.6734, 0.1445], ["Pd", "8h", 0.3747, 0.8747, 0], ["Pt", "4a", 0, 0, 0.25]], "relaxed_in": "r²SCAN", "starting_structure": "a calculated one from the Alexandria database"}, "ground_state": {"method": "r²SCAN", "program": "our DFT code", "energy_above_hull_meV_per_atom": 21, "magnetic_order": "none"}, "notes_on_the_results": {"notes": ["At Pt, a coarser mesh of k-points changes the gradient by 8%.", "By Löwdin's projections in our DFT code, Pt's d orbitals hold 9.25 electrons, and dxy + dx²−y² − (dxz + dyz)/2 − dz² is −0.01, with z along the axis of Vzz. These counts move charge from anions to cations, so they compare only between sites with like neighbours, and to about 0.03 electron. A positive imbalance makes Vzz more positive, but uneven p orbitals, which aren't counted, often outweigh it.", "The gradient at Pd and Pt is what is left of large parts that cancel. In our repeats of gradients over 0.3 × 10²¹ V/m² that passed our other checks, our DFT code's and VASP's sizes differed by over a quarter at 3 of 36 sites of Pd.", "At Ca1, Ca2 and Pd, a coarser mesh of k-points may change the gradient by up to a quarter, or by 0.04 × 10²¹ V/m² where it is small."]}, "run_times": {"this_property": ["Our DFT code, r²SCAN single point with electric field gradients (16 atoms, 432 k-points): 3.5 min on 4 vCPUs (Intel Xeon).", "Our DFT code, r²SCAN single point with electric field gradients on a coarser k-mesh as a check (16 atoms, 245 k-points): 91 s on 4 vCPUs (Intel Xeon).", "Our DFT code, r²SCAN single point (16 atoms, 245 k-points): 10 s on 16 vCPUs (AMD EPYC).", "Together these used 23 vCPU-minutes."]}}